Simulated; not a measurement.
{"formula": "C12H17NO4", "space_group": "P-1", "property": "relaxed structure and formation energy", "method": {"name": "r²SCAN+rVV10", "program": "dft", "known_error": "On molecular and organic crystals with hydrogen in our tests, none with a Hubbard U, it put 14 formation energies 0.1 eV per atom below their measured enthalpies, and made volumes 5% too small, on average. Its competing phases and elements may have used any of our builds. Put on one zero, their energies agreed within 0.13 meV per atom in nine of ten, but about one magnetic run in fifty ended in another state."}, "notes": ["The hull is built from a list of measured and predicted phases of these elements, in the same method. Most of those were relaxed by a learned potential and then loosely by DFT, which in a few left the potential's cell as it was.", "The formation energy leaves out zero-point energy, which matters with so much hydrogen.", "The cohesive energy is relative to free atoms, and not to free molecules.", "An organic compound can lie far above the hull and still keep, since its bonds change only over high barriers.", "The groups are judged by their atoms' distances, and leave out bonds to metals.", "A label such as C1 counts that element's sites, in the structure's order.", "The formation energy is relative to graphite, H₂ molecules, O₂ molecules and N₂ molecules.", "Our list of phases has no other structure of this formula, so none was compared.", "In a crystal of molecules, the gap in r²SCAN+rVV10 was typically 35 to 45% narrower than by G₀W₀ in our tests."], "structure": {"cell": {"a": 5.345, "b": 9.916, "c": 11.035, "alpha": 94.27, "beta": 104.73, "gamma": 98.3}, "sites": [["C", "2i", 0.0993, 0.2761, 0.4012], ["C", "2i", 0.0937, -0.0004, 0.6967], ["C", "2i", 0.1067, 0.0765, 0.2636], ["C", "2i", 0.1003, 0.8014, 0.5601], ["C", "2i", 0.1187, 0.8853, 0.1223], ["C", "2i", 0.2035, 0.2142, 0.3141], ["C", "2i", 0.1896, 0.6987, 0.9772], ["C", "2i", 0.1951, 0.9383, 0.6076], ["C", "2i", 0.2645, 0.5045, 0.8361], ["C", "2i", 0.279, 0.8478, 0.0346], ["C", "2i", 0.3391, 0.6566, 0.8843], ["C", "2i", 0.4109, 0.4602, 0.7435], ["H", "2i", -0.0209, 0.6812, 0.929], ["H", "2i", 0.0889, 0.124, 0.9288], ["H", "2i", 0.0533, 0.4785, 0.7907], ["H", "2i", 0.1694, 0.3824, 0.4399], ["H", "2i", 0.1677, 0.1064, 0.7323], ["H", "2i", 0.1352, 0.8189, 0.1979], ["H", "2i", 0.2142, 0.6323, 0.053], ["H", "2i", 0.2634, 0.9156, 0.9602], ["H", "2i", 0.3051, 0.444, 0.9159], ["H", "2i", 0.3025, 0.7187, 0.8055], ["H", "2i", 0.3601, 0.2701, 0.2826], ["H", "2i", 0.3489, 0.9956, 0.5755], ["H", "2i", 0.3506, 0.5072, 0.6558], ["H", "2i", 0.3767, 0.5051, 0.2166], ["H", "2i", 0.4648, 0.2847, 0.6678], ["H", "2i", 0.4855, 0.8628, 0.0878], ["H", "2i", 0.4495, 0.3183, 0.0697], ["O", "2i", 0.1741, 0.6135, 0.4476], ["O", "2i", 0.2158, 0.0258, 0.1772], ["O", "2i", 0.3544, 0.3147, 0.7187], ["O", "2i", 0.3502, 0.8151, 0.4189], ["N", "2i", 0.2127, 0.739, 0.4702]], "relaxed_in": "r²SCAN+rVV10", "before_relaxation": {"source": "a measured one from the Crystallography Open Database", "space_group": "P-1", "cell": {"a": 5.441, "b": 10.227, "c": 11.333, "alpha": 96.99, "beta": 103.82, "gamma": 99.52}, "sites": [["C", "2i", 0.0789, 0.2743, 0.3959], ["C", "2i", 0.0917, 0.0012, 0.6946], ["C", "2i", 0.0966, 0.074, 0.2647], ["C", "2i", 0.1111, 0.8028, 0.5653], ["C", "2i", 0.1223, 0.8823, 0.1274], ["C", "2i", 0.1844, 0.211, 0.311], ["C", "2i", 0.1933, 0.6994, 0.9805], ["C", "2i", 0.1963, 0.9383, 0.6079], ["C", "2i", 0.2624, 0.5069, 0.8372], ["C", "2i", 0.2737, 0.8474, 0.0369], ["C", "2i", 0.3414, 0.6568, 0.8892], ["C", "2i", 0.4097, 0.4628, 0.7467], ["H", "2i", 0.0065, 0.6793, 0.938], ["H", "2i", 0.0645, 0.1365, 0.915], ["H", "2i", 0.0752, 0.4849, 0.7954], ["H", "2i", 0.1351, 0.3679, 0.4266], ["H", "2i", 0.1492, 0.0948, 0.7255], ["H", "2i", 0.1495, 0.8271, 0.1936], ["H", "2i", 0.2194, 0.6453, 0.0475], ["H", "2i", 0.2445, 0.9025, 0.9708], ["H", "2i", 0.2919, 0.4556, 0.9062], ["H", "2i", 0.3105, 0.7084, 0.8205], ["H", "2i", 0.3176, 0.2611, 0.284], ["H", "2i", 0.3253, 0.9886, 0.5785], ["H", "2i", 0.3651, 0.5046, 0.6722], ["H", "2i", 0.402, 0.5087, 0.2153], ["H", "2i", 0.442, 0.3, 0.674], ["H", "2i", 0.4605, 0.8686, 0.0795], ["H", "2i", 0.4713, 0.3209, 0.0693], ["O", "2i", 0.1941, 0.6152, 0.4572], ["O", "2i", 0.2094, 0.0229, 0.1792], ["O", "2i", 0.3407, 0.3201, 0.7144], ["O", "2i", 0.3558, 0.8097, 0.4248], ["N", "2i", 0.2262, 0.7379, 0.4764]]}}, "values": {"formation_energy_eV_per_atom": -0.228, "energy_above_hull_meV_per_atom": 251, "cohesive_energy_eV_per_atom": 4.59, "band_gap_eV": 2.48, "gap_is_direct": false, "least_direct_gap_eV": 2.51, "density_g_per_cm3": 1.43, "volume_Å3_per_atom": 8.18, "magnetic_order": "none", "covalent_groups_of_non_metals_per_formula_unit": {"C12H17NO4": 1}, "dimensions_of_bonding": 0, "is_polar": false, "nearest_neighbours_Å": {"H–O": 0.97, "C–H": 1.08, "O–N": 1.23, "C–O": 1.34, "C–C": 1.38}, "neighbours": {"C1, C2, C6 and C8": "1 H at 1.08 Å and 2 C at 1.38 to 1.41 Å (C–C–C 119 to 120°)", "C3": "1 O at 1.34 Å and 2 C at 1.40 and 1.41 Å", "C4": "2 C at 1.39 and 1.40 Å and 1 N at 1.43 Å", "C5 and C12": "2 H at 1.09 to 1.10 Å (108 to 109° apart), 1 O at 1.42 to 1.44 Å and 1 C at 1.51 Å (O–C–C 108 to 109°)", "C7, C9, C10 and C11": "2 H at 1.09 to 1.10 Å (106 to 107° apart) and 2 C at 1.51 to 1.52 Å (C–C–C 111 to 113°)", "H1, H2, H3, H4, H5, H6, H7, H8, H9, H10, H11, H12, H13, H14, H16 and H17": "1 C at 1.08 to 1.10 Å", "H15": "1 O at 0.97 Å, facing 1 O at 1.87 Å (O–H···O 166°)", "O1 and O4": "1 N at 1.23 to 1.24 Å", "O2": "2 C at 1.34 and 1.44 Å (118° apart)", "O3": "1 H at 0.97 Å and 1 C at 1.42 Å", "N": "2 O at 1.23 and 1.24 Å (122° apart) and 1 C at 1.43 Å"}, "lowest_mixture_of_other_formulas": [{"formula": "C", "share_of_atoms": 0.309}, {"formula": "H2O", "space_group": "R-3", "share_of_atoms": 0.265, "formation_energy_eV_per_atom": -1.067, "structure_is_from": "the Materials Project"}, {"formula": "CH4", "space_group": "I-43m", "share_of_atoms": 0.221, "formation_energy_eV_per_atom": -0.258, "structure_is_from": "the Materials Project"}, {"formula": "NH3·H2O", "space_group": "Pbca", "share_of_atoms": 0.206, "formation_energy_eV_per_atom": -0.675}], "energy_above_that_mixture_meV_per_atom": 251}, "measured": ["Measured at 173 K: a = 5.441 Å, b = 10.227 Å, c = 11.333 Å, α = 96.99°, β = 103.82° and γ = 99.52° (Acta Crystallographica E, 2009; COD 2222159). The relaxed volume is 6.6% smaller. In the measured cell, the relaxed fractional coordinates put every atom but H within 0.14 Å of its measured place, and every H within 0.25 Å. A measured place of H is often rough, above all where it was found with X-rays, which hardly see H and put it too near the atom that it is bonded to."], "notes_on_the_results": {"notes": ["DFT reaches this structure both by itself and after a learned potential has taken the relaxation's first steps. No distortion of lower symmetry was looked for, except any that an order of spins or orbitals brings, so the crystal may be unstable against one.", "Its volume ends 7% smaller than in the measured structure from which it began. The calculation leaves out thermal and zero-point expansion.", "The strongest bonds, judged by their lengths, form separate C₁₂H₁₇O₄N groups, and the shortest contact between those is H–O at 1.87 Å. Between atoms other than H it is O–O at 2.82 Å.", "No moments survive from a start with parallel spins.", "The band gap is indirect, from the zone-boundary point k = (0.5, 0, −0.5) to the zone-boundary point k = (−0.5, 0.5, 0.5). The least direct gap lies at the zone-boundary point k = (−0.5, 0.5, 0.5). Here k is in the reciprocal axes of the conventional cell."]}, "run_times": {"relaxation_and_ground_state": ["The learned potential PET-MAD, first guess at the structure, which DFT may not use (68 atoms): 63 s on 4 vCPUs (AMD EPYC).", "r²SCAN+rVV10 single point, 2 runs (68 atoms, 16 k-points, spin-polarised): 12 to 13 s each on 16 vCPUs (AMD EPYC).", "r²SCAN+rVV10 relaxation, 5 runs (68 atoms): from 10 s (20 k-points, 2 steps) to 59 s (16 k-points, 22 steps) on 16 vCPUs (AMD EPYC), summing to 2.2 min.", "r²SCAN+rVV10 single point with band energies, 2 runs (68 atoms, 20 k-points): 13 s (bands at 30 k-points) and 20 s (bands at 76 k-points) on 16 vCPUs (AMD EPYC).", "Together these used 55 vCPU-minutes."]}}